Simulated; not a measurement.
{"formula": "ZnCl2", "space_group": "Pna2_1", "property": "lattice thermal conductivity", "of": {"temperature_K": 600}, "method": {"name": "the phonons' Boltzmann equation with three-phonon, four-phonon and isotope scattering, and wave-like tunnelling between branches, on forces from r²SCAN+rVV10", "program": "The DFT code, phono3py 4.13 and FourPhonon 1.3, with our own scripts for the force constants", "known_error": "In our tests near 300 K, some in PBEsol, crystals that were too anharmonic for this method or had imaginary modes came out at 0.3 to 4 times the measured value."}, "notes": ["An element's sites are numbered in the order in which the structure lists them.", "Wavevectors q are in the reciprocal axes of the conventional cell.", "The remaining notes are on the crystal's structure and ground state.", "The gap of a halide in r²SCAN+rVV10 is typically 25 to 35% too narrow, by our tests."], "caution": "Some of these results are doubtful; see the notes after them.", "structure": {"cell": {"a": 6.367, "b": 7.518, "c": 6.055}, "sites": [["Zn", "4a", 0.0839, 0.125, 0], ["Cl", "4a", 0.0751, 0.1259, 0.3755], ["Cl", "4a", 0.0807, 0.6268, 0.3744]], "relaxed_in": "r²SCAN+rVV10", "starting_structure": "a calculated one from the Materials Project"}, "values": {"conductivity_W_per_m_K": null}, "ground_state": {"method": "r²SCAN+rVV10", "program": "dft", "energy_above_hull_meV_per_atom": 0, "magnetic_order": "none"}, "notes_on_the_results": {"notes": ["The conductivity isn't settled, since in displacements as large as thermal motion's at 600 K the cubic forces are 34.4% of the harmonic ones, and we trust force constants of the lattice at rest only up to 30%. The fitted force constants give no imaginary phonon.", "Its phonons' widths are on average 8.9% of their frequencies, where we trust this perturbation theory only up to 8%. Without four-phonon scattering, whose calculated rates are unsure once they are so high, the mean width would be 3.2%. The solution itself came to 0.53 W/(m K), as a mean over directions. That and the figures below may be far off, and count as no values. In our tests, crystals that were too anharmonic mostly came out at 0.4 to 0.9 times their measured conductivities, but CuI at 4 times. The force constants were fitted to the forces in 118 randomly displaced supercells, with Born charges found by perturbation theory with r²SCAN.", "By direction, the solution came to 0.55 W/(m K) along a, 0.47 along b and 0.58 along c.", "The heat capacity is 1.68 MJ/(m³ K). In displacements as large as classical thermal motion's, the cubic forces are 34% of the harmonic ones. The strongest bonds set that figure, which says little of a loosely held atom. Over all the modes, most of which carry little heat, the phonons' widths are on average 8.9% of their frequencies, and would be 3.2% without four-phonon scattering. Four-phonon collisions make 31% of the scattering of those that carry the heat.", "Half of the heat is carried by phonons below 31 cm⁻¹, and nine tenths below 83, in a spectrum that reaches 328 and whose widest gap runs from 128 to 230. Half is carried by free paths of over 4.7 nm, in modes that hold 1.2% of the heat capacity. Half is carried by phonons that are faster than 1.5 km/s, and half by those that live longer than 2.6 ps. These medians follow whichever modes still carry the heat, so more scattering can raise them.", "By frequency, in steps of 20 cm⁻¹ from zero, the shares of the heat are 28, 39, 16, 5, 6 and 2%, with 4% above 120. By branch, counted from the lowest at each wavevector, the first 6 carry 30, 27, 19, 5, 4 and 2%, and the other 30 together 15%.", "These are the 8 modes with the largest shares of the heat on this mesh of 891 wavevectors, each with its number of equivalent wavevectors, its frequency, speed and lifetime, and their joint share: branch 2 at q = (0, 0, 1/11), ×2, 9 cm⁻¹, 1.8 km/s, 33 ps, 1.8%; branch 1 at q = (1/9, 1/9, 1/11), ×8, 14 cm⁻¹, 1.7 km/s, 11 ps, 1.7%; branch 2 at q = (1/9, 1/9, 1/11), ×8, 17 cm⁻¹, 2.2 km/s, 6.5 ps, 1.7%; branch 3 at q = (0, 0, 1/11), ×2, 18 cm⁻¹, 3.6 km/s, 7.3 ps, 1.6%; branch 3 at q = (0, 1/9, 0), ×2, 13 cm⁻¹, 2.5 km/s, 15 ps, 1.5%; branch 1 at q = (1/9, 0, 0), ×2, 9 cm⁻¹, 1.5 km/s, 32 ps, 1.5%; branch 1 at q = (0, 1/9, 0), ×2, 9 cm⁻¹, 1.8 km/s, 28 ps, 1.5%; branch 2 at q = (0, 1/9, 1/11), ×4, 13 cm⁻¹, 2.0 km/s, 12 ps, 1.4%. The modes nearest Γ also stand for the longer waves that the mesh misses, so their shares, and those of the lowest frequencies, depend on the mesh. The four-phonon rates are sampled at random, so the lifetime and share of a mode that is scattered mostly that way can be far off.", "It would be 39% higher without four-phonon scattering, the same with one isotope of each element, and the same by relaxation times, which treat every collision as resisting the flow. Tunnelling between modes gives 39% of it, or 0.20 W/(m K), which is left out of the shares of the heat above. Our own correction for the longest sound waves, which phono3py's mesh samples poorly, gives 7% of the conductivity. In grains of 100 nm, whose walls scatter every phonon, it is 0.50 W/(m K), or 94% as much. That includes 0.20 W/(m K) of tunnelling, which was calculated again with the walls' scattering added to the modes' widths. Of the heat in those grains, tunnelling aside, half is carried below 33 cm⁻¹ and nine tenths below 86, and the lowest three branches carry 73%. With tunnelling, the conductivity within such a grain is 0.52 W/(m K) along a, 0.44 along b and 0.54 along c. Tunnelling isn't calculated again for the mean values without four-phonon scattering and with one isotope of each element, but is held at 0.20 W/(m K).", "By the fitted force constants, the lowest optical mode at Γ is 49 cm⁻¹, moving the atoms mostly along a, with 61% of its kinetic energy on Zn and 39% on Cl (31% on Cl2); and the lowest mode of the waves that double the cell, at q = (0, 0, 1/2), is 36 cm⁻¹, moving the atoms mostly along a, with 51% of its kinetic energy on Zn and 49% on Cl (26% on Cl2 and 23% on Cl1). Under 40 cm⁻¹ the fit can be off by tens of cm⁻¹, and can hide a weak instability. A mode can be low because its atoms are heavy, so these shares needn't show which atom is held most loosely.", "At 600 K its phonons are strongly damped. Heat then also shifts their frequencies, which is left out, and can change the value by a third or more.", "A separate calculation of its harmonic spectrum, by frozen waves, found no imaginary mode at its own wavevectors."]}, "run_times": {"this_property": ["Drawing of randomly displaced supercells: 1 s on 4 vCPUs (AMD EPYC).", "r²SCAN+rVV10 single point, 108 runs: from 4 s (48 atoms, 4 k-points) to 25 s (60 atoms, 2×2×2 k-mesh) on 16 vCPUs, summing to 15 min.", "r²SCAN+rVV10 single point, 14 runs (36 atoms, 4 k-points): 14 to 20 s each on 4 vCPUs (Intel Xeon), summing to 4.2 min.", "r²SCAN DFPT permittivity and Born charges with their ground state (12 atoms, 36 k-points, further k-points of its own for the field's response): 17 s on 16 vCPUs (Intel Xeon).", "phono3py and FourPhonon, phonon Boltzmann transport with three-phonon scattering and randomly sampled four-phonon processes, after a fit of force constants to given forces (12 atoms, 891 three-phonon q-points): 4.0 min on 16 vCPUs (AMD EPYC).", "Together these used 5.5 vCPU-hours."]}}